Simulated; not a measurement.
{"formula": "C2H4O", "space_group": "P2_1/c", "property": "orbital make-up of the electronic states", "method": {"name": "r²SCAN+rVV10, with Löwdin's projections of the states", "program": "our DFT code", "known_error": "In our tests on 61 crystals, our DFT code and VASP agreed within 0.05 eV on a centre and 1 point on a share nine times in ten, but another choice of orbitals often changes a share by 10 to 60% of itself, and typically moves a centre by 0.1 eV, or by 0.3 for an early metal's d and 0.7 for a metal's p."}, "notes": ["Our DFT code projects the states on free atoms' orbitals, made orthogonal by Löwdin's method, and our own script averages over energy, so counts and shares are approximate.", "A shell's centre is the mean energy of the middle 80% of its filled states, over all its element's atoms, and its marks are the means around their 10% and 90% points. Its count includes its share of the bonds, so a formally empty shell has one too.", "Energies are from the valence-band top, and states are counted down to −12 eV. A shell may have gaps between its marks, so its centre is a mean and needn't be a level. Weight in a distant band can pull a mark far out, and the centre too.", "The shares of the highest filled and the lowest empty state are means over any states that are degenerate with them. Those within 0.3 eV can differ, since a flatter band nearby can outweigh that state.", "The remaining notes are on the crystal's structure and ground state.", "In a crystal of molecules, the gap in r²SCAN+rVV10 was typically 35 to 45% narrower than by G₀W₀ in our tests."], "caution": "Some of these results are doubtful; see the notes after them.", "structure": {"cell": {"a": 4.477, "b": 8.285, "c": 6.969, "beta": 117.37}, "sites": [["C", "4e", 0.1487, 0.0577, 0.3027], ["C", "4e", 0.3551, 0.1334, 0.2157], ["H", "4e", 0.0834, 0.5691, 0.7698], ["H", "4e", 0.1514, 0.1075, 0.4476], ["H", "4e", 0.4356, 0.0614, 0.1177], ["H", "4e", 0.4883, 0.7364, 0.2017], ["O", "4e", -0.0012, 0.1621, 0.1175]], "relaxed_in": "r²SCAN+rVV10", "starting_structure": "a measured one from the Crystallography Open Database"}, "values": {"filled_shells": {"C 2p": {"electrons_per_atom": 2.9, "centre_eV": -4.4, "lower_mark_eV": -8.8, "upper_mark_eV": -1.6}, "H 1s": {"electrons_per_atom": 0.8, "centre_eV": -5.91, "lower_mark_eV": -10.8, "upper_mark_eV": -1.8}, "O 2p": {"electrons_per_atom": 4.6, "centre_eV": -2.96, "lower_mark_eV": -8.2, "upper_mark_eV": -0.2}}, "shares_within_0.3_eV_of_the_valence_band_top_percent": {"O 2p": 78, "H 1s": 13, "C 2p": 7, "the rest": 2}, "shares_within_0.3_eV_of_the_conduction_band_bottom_percent": {"C 2p": 28, "H 1s": 18, "O 2p": 11, "the rest": 43}, "shares_of_the_highest_filled_state_percent": {"O 2p": 77, "H 1s": 12, "C 2p": 9, "the rest": 2}, "shares_of_the_lowest_empty_state_percent": {"C 2p": 26, "H 1s": 19, "O 2p": 10, "the rest": 44}}, "ground_state": {"method": "r²SCAN+rVV10", "program": "our DFT code", "energy_above_hull_meV_per_atom": 363, "magnetic_order": "none"}, "notes_on_the_results": {"notes": ["What a shell has below the lowest energy that is counted, as in the 2s bands of N, O and F, is left out, so its count can be short. That limit may run through a band here, so the marks and centres of H 1s may depend on it.", "The rest of the states lies in shells that aren't named, such as most elements' outer s, or in no orbital, as between the atoms. At the conduction-band bottom it is so large that the named shells are a poor description.", "The remaining notes are on the crystal's structure and ground state.", "Its volume ends 9% smaller than in the measured structure from which it began. The calculation leaves out thermal and zero-point expansion.", "Another structure of this formula, a measured one (COD 7225252) in space group P-1, made of separate C₄H₈O₂ molecules, lies 232 meV per atom below the crystal."]}, "run_times": {"this_property": ["Our DFT code, r²SCAN+rVV10 single point with density of states (28 atoms, 72 k-points, 819-point k-mesh for the density of states): 22 s on 16 vCPUs (AMD EPYC)."]}}